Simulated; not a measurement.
{"material": "amorphous SiO₂/largely crystalline HfO₂ with an oxide layer of Gd, at 10.9×10¹⁴ cations/cm²", "family": "thinner and thicker dipole layers between amorphous silica and largely crystalline hafnia", "design": {"dopant": "Gd", "codopant": null, "share": 50, "cations": 12}, "added_cations_1e14_per_cm2": {"Gd": 10.88}, "method": "Learned potentials made this structure. NEP89 quenched the two films, and PET-MAD relaxed them, and then, with every mass set to 25 u, melted the middle of the stack at 5000 K, held it at 3200 K for 4.5 ps, cooled it to 1400 K in 9 ps and then to 100 K, and relaxed it. r²SCAN in VASP at 420 eV (PAW, Γ point, dipole correction) then relaxed it for up to 12 steps, towards 0.12 eV/Å. Atoms tagged 0 stayed where the potentials put them, and those tagged 2 moved as one body. A threshold shift is the vacuum step of a blank, which is the same stack with a layer of HfO₂, less this stack's. The learned potential is poor for open 4f shells, so it melted Y in place of Gd, and only the DFT relaxation tells the two apart. There Gd is trivalent, with its 4f electrons held in the core, so their levels are left out of the gap. Our DFT code has no PAW file of Eu, Gd or Yb with 4f in the core, so VASP calculated these cells. The undoped ones are our DFT code's. The blank's layer has as many cations as this one. What HSE06 adds to the blank is taken from a blank with eight. No cell was tested for whether bonds still join the silica to the hafnia.", "check_against_measurements": "At this dose the method failed its check. With La, Al and Y, mean shifts from the blank were 0.37 V off, where predicting no shift gives 0.29, though the three came out in the measured order. From the stack with no layer, which wasn't the check's zero, they were 0.20 V off. The measured values were interpolated or scaled from other doses, and the other elements and quantities are unchecked at this one. Measured with Gd alone, in other stacks: about −0.35 V from a cap of unknown dose, though +0.11 V without the gate's silicon overlayer (Caraveo-Frescas et al., Applied Physics Letters, 2012).", "limits": "There is no silicon channel, gate metal or fixed charge, and the layer was put at the interface by hand. The potentials have no explicit long-range electrostatics. PET-MAD's energies favour large dipoles more than r²SCAN's do, so it probably exaggerates differences between layers. The slab's free faces can set its gap. The melt's height is fixed by an assumed volume for each oxide, which the added thickness mostly repeats.", "note": "This is one small glass. Its step scatters from glass to glass by 0.6 to 1.2 V, depending on the layer, so only the mean of many is a prediction. A state's shares are of its weight inside VASP's PAW spheres, and another division would give other shares.", "zero_of_the_shifts": "The blank only adds HfO₂ to HfO₂, which should shift nothing, yet its vacuum step lies 0.41 ± 0.05 V from that of the stack with no layer, for an unknown cause. So the zero of these shifts is unsure by about that much, and those from the blank were mostly more negative than the measured ones.", "threshold_shift_of_all_cells_V": {"mean": -0.701, "standard_error": 0.078, "cells": 128, "mean_from_the_stack_with_no_layer": -0.291}, "r2SCAN": {"vacuum_step_hafnia_less_silica_eV": -2.122, "slab_gap_eV": 3.548, "highest_filled_state_shares": {"Si": 0.0, "O": 0.95, "Hf": 0.0, "Gd": 0.05}, "lowest_empty_state_shares": {"Si": 0.0, "O": 0.14, "Hf": 0.86, "Gd": 0.0}, "threshold_shift_V": 0.773, "largest_force_left_eV_per_angstrom": 0.138, "dopants": {"Gd": {"effective_coordination_number": 5.28, "oxygen_bond_angstrom": 2.287, "share_of_its_oxygens_on_Si": 0.5, "share_of_its_oxygens_on_Hf": 0.5}}, "Si_O_Si_bridges": 38, "oxygens_on_one_Si": 20, "O_O_bonds": 0}, "structure_from_the_learned_potentials": {"cell_angstrom": [10.5, 10.5, 31.0], "elements": "Si O Si Si Si O O O O Si O O Si O O O O O Si O O Si O O Si Si O Si O Si O O O O Si O O Si O Si O O O Si Si O Si Si Si O Si O O O Si O O O O O O O O Si O O O O O Si O O O Hf Hf Hf Hf Hf Hf O Hf O Hf O O O O O Hf Hf O O O O Hf O O O Hf O O O O O Hf O O O O Hf Hf Hf Hf O O O O O O O O Hf O Hf O O O Hf O O O O Hf O O O O Hf O Hf O O Hf O Gd Gd O O O Gd O O O O O Gd Gd O O Gd O Gd Gd O O Gd Gd O O Gd O O O Gd", "tags": "111101100011101111100011001001100010010001111001001111000110010000110111121221211111212122211222211112121211212212112211112112211122112222221222111111111111111111111111111111", "positions_angstrom": [[0.029, 10.268, 14.007], [10.434, 9.552, 12.511], [9.019, 9.006, 11.906], [2.129, 6.986, 9.676], [8.864, 7.868, 6.577], [0.634, 4.222, 12.41], [1.187, 5.662, 10.034], [5.533, 2.681, 6.914], [7.373, 4.471, 6.274], [2.384, 2.802, 9.13], [5.782, 10.086, 13.186], [9.394, 4.219, 10.543], [4.984, 4.986, 12.032], [10.433, 10.126, 8.805], [4.246, 10.257, 11.003], [8.794, 1.414, 9.928], [9.184, 8.26, 10.453], [3.465, 1.862, 9.907], [7.875, 7.598, 9.67], [9.747, 3.645, 5.626], [7.304, 3.575, 8.719], [9.928, 2.061, 6.006], [4.012, 3.89, 12.651], [2.55, 2.844, 15.609], [4.35, 5.27, 9.034], [6.373, 3.944, 7.425], [2.204, 7.662, 11.169], [0.784, 9.171, 7.793], [3.167, 4.187, 8.915], [2.931, 7.402, 12.601], [0.904, 1.144, 14.008], [6.188, 0.344, 5.896], [8.029, 0.079, 7.741], [1.421, 7.861, 8.479], [0.518, 4.37, 10.81], [2.064, 2.247, 7.667], [4.922, 0.519, 8.248], [2.294, 4.057, 16.65], [10.311, 8.581, 6.656], [8.949, 4.845, 6.407], [3.718, 6.763, 9.114], [3.629, 8.797, 13.098], [8.29, 8.011, 12.923], [8.473, 4.618, 9.251], [4.724, 0.831, 9.857], [1.906, 10.106, 7.11], [2.13, 1.106, 6.533], [7.652, 1.249, 11.053], [5.07, 1.144, 6.748], [5.334, 5.141, 7.766], [4.268, 10.271, 12.659], [8.026, 10.331, 11.77], [6.175, 1.326, 10.38], [7.815, 5.969, 9.779], [7.746, 10.481, 6.135], [3.649, 1.097, 5.95], [9.071, 6.394, 5.902], [5.122, 4.902, 10.409], [1.25, 0.577, 17.558], [9.815, 1.931, 7.635], [0.899, 1.515, 5.535], [3.487, 0.933, 13.438], [9.45, 4.824, 7.964], [9.256, 0.728, 8.574], [8.181, 7.773, 8.062], [7.981, 8.925, 5.696], [2.211, 6.849, 13.945], [6.47, 5.266, 12.64], [8.751, 1.072, 5.418], [10.455, 0.048, 18.322], [6.578, 8.11, 10.429], [1.152, 3.02, 10.126], [1.85, 1.006, 21.928], [7.104, 9.135, 25.153], [5.263, 7.707, 20.113], [8.854, 6.551, 24.054], [5.351, 1.3, 24.051], [3.526, 5.216, 21.514], [5.352, 6.549, 24.055], [6.67, 6.072, 19.66], [6.982, 5.086, 21.415], [6.983, 0.961, 19.788], [8.826, 2.03, 19.799], [1.727, 9.072, 21.121], [1.85, 10.43, 25.522], [7.468, 3.332, 20.654], [0.107, 5.143, 23.574], [7.75, 2.327, 12.238], [0.103, 9.138, 25.154], [1.852, 6.55, 24.058], [0.099, 10.392, 23.569], [2.06, 3.916, 21.298], [1.836, 6.376, 21.946], [3.6, 10.387, 23.567], [0.103, 3.886, 25.155], [7.103, 2.412, 23.763], [1.85, 2.736, 25.579], [5.342, 6.428, 21.904], [7.532, 6.666, 15.906], [3.603, 5.049, 16.772], [8.851, 5.89, 21.777], [8.854, 7.987, 25.581], [10.279, 3.535, 20.196], [5.352, 10.428, 25.524], [7.122, 10.107, 21.37], [0.103, 7.668, 23.763], [0.321, 6.112, 19.608], [7.791, 3.09, 14.804], [8.85, 10.429, 25.528], [5.527, 2.304, 20.282], [8.854, 1.3, 24.053], [3.603, 9.136, 25.152], [0.081, 10.07, 21.549], [1.852, 7.99, 25.582], [5.458, 3.326, 18.504], [5.335, 9.073, 21.661], [7.104, 10.386, 23.568], [3.602, 7.662, 23.766], [8.839, 1.052, 21.804], [8.904, 8.99, 21.19], [5.446, 1.07, 21.95], [5.119, 5.316, 18.103], [0.102, 2.42, 23.76], [10.335, 4.687, 18.123], [8.879, 3.316, 18.112], [7.103, 7.662, 23.764], [8.849, 5.178, 25.525], [3.542, 10.211, 21.356], [0.146, 0.797, 19.878], [3.775, 1.254, 19.978], [5.352, 2.736, 25.578], [3.598, 5.135, 23.572], [0.271, 5.126, 21.403], [5.092, 3.934, 21.363], [7.1, 5.136, 23.57], [3.601, 2.413, 23.764], [5.35, 5.177, 25.528], [3.601, 3.884, 25.155], [8.854, 2.737, 25.581], [1.85, 1.302, 24.05], [3.765, 6.115, 19.704], [5.353, 7.987, 25.578], [7.102, 3.884, 25.153], [1.852, 5.179, 25.534], [7.15, 2.911, 16.815], [0.488, 7.016, 15.377], [0.903, 4.886, 16.294], [9.063, 10.484, 14.59], [1.945, 7.432, 16.988], [3.862, 7.527, 15.839], [8.981, 0.662, 18.134], [8.973, 6.017, 14.711], [5.956, 7.357, 14.902], [6.494, 0.942, 16.237], [6.57, 5.117, 16.755], [6.071, 9.666, 17.356], [7.311, 0.97, 14.119], [1.797, 3.624, 18.172], [9.224, 6.179, 17.462], [6.209, 7.845, 12.61], [0.903, 9.272, 15.001], [2.271, 2.827, 13.335], [1.95, 7.767, 19.113], [4.266, 6.49, 12.295], [10.493, 8.96, 18.689], [2.4, 0.395, 15.664], [8.654, 7.708, 19.022], [3.772, 8.972, 19.652], [7.775, 8.305, 17.042], [1.833, 2.263, 19.94], [6.806, 8.889, 19.567], [5.119, 7.358, 17.801], [4.08, 9.603, 16.283], [8.384, 4.313, 13.172]]}, "structure_after_r2SCAN": {"cell_angstrom": [10.5, 10.5, 31.0], "elements": "Si O Si Si Si O O O O Si O O Si O O O O O Si O O Si O O Si Si O Si O Si O O O O Si O O Si O Si O O O Si Si O Si Si Si O Si O O O Si O O O O O O O O Si O O O O O Si O O O Hf Hf Hf Hf Hf Hf O Hf O Hf O O O O O Hf Hf O O O O Hf O O O Hf O O O O O Hf O O O O Hf Hf Hf Hf O O O O O O O O Hf O Hf O O O Hf O O O O Hf O O O O Hf O Hf O O Hf O Gd Gd O O O Gd O O O O O Gd Gd O O Gd O Gd Gd O O Gd Gd O O Gd O O O Gd", "tags": "111101100011101111100011001001100010010001111001001111000110010000110111121221211111212122211222211112121211212212112211112112211122112222221222111111111111111111111111111111", "positions_angstrom": [[0.032, 10.357, 13.898], [10.428, 9.625, 12.411], [9.007, 9.056, 11.854], [2.134, 6.99, 9.637], [8.864, 7.868, 6.577], [0.586, 4.358, 12.362], [1.183, 5.675, 9.975], [5.533, 2.681, 6.914], [7.373, 4.471, 6.274], [2.384, 2.802, 9.13], [5.729, 10.15, 13.099], [9.393, 4.202, 10.499], [5.013, 5.012, 12.0], [10.433, 10.126, 8.805], [4.211, 10.196, 10.925], [8.787, 1.434, 9.906], [9.166, 8.277, 10.424], [3.444, 1.853, 9.919], [7.868, 7.606, 9.642], [9.747, 3.645, 5.626], [7.304, 3.575, 8.719], [9.928, 2.061, 6.006], [4.093, 3.88, 12.621], [2.582, 2.963, 15.382], [4.35, 5.27, 9.034], [6.373, 3.944, 7.425], [2.173, 7.714, 11.099], [0.784, 9.171, 7.793], [3.167, 4.187, 8.915], [2.9, 7.414, 12.503], [0.817, 1.275, 13.858], [6.188, 0.344, 5.896], [8.029, 0.079, 7.741], [1.421, 7.861, 8.479], [0.502, 4.414, 10.758], [2.064, 2.247, 7.667], [4.922, 0.519, 8.248], [2.279, 4.213, 16.357], [10.311, 8.581, 6.656], [8.949, 4.845, 6.407], [3.718, 6.763, 9.114], [3.631, 8.782, 13.048], [8.286, 8.073, 12.888], [8.459, 4.626, 9.235], [4.695, 0.816, 9.832], [1.906, 10.106, 7.11], [2.13, 1.106, 6.533], [7.614, 1.282, 10.991], [5.07, 1.144, 6.748], [5.334, 5.141, 7.766], [4.218, 10.276, 12.572], [7.982, 10.359, 11.712], [6.129, 1.333, 10.361], [7.826, 5.978, 9.792], [7.746, 10.481, 6.135], [3.649, 1.097, 5.95], [9.071, 6.394, 5.902], [5.151, 4.899, 10.383], [1.247, 0.795, 17.408], [9.815, 1.931, 7.635], [0.899, 1.515, 5.535], [3.386, 0.936, 13.276], [9.45, 4.824, 7.964], [9.256, 0.728, 8.574], [8.181, 7.773, 8.062], [7.981, 8.925, 5.696], [2.124, 6.881, 13.806], [6.479, 5.366, 12.601], [8.751, 1.072, 5.418], [10.416, 0.17, 18.05], [6.549, 8.145, 10.331], [1.185, 3.038, 10.177], [1.847, 1.108, 21.601], [7.096, 9.238, 24.806], [5.258, 7.795, 19.84], [8.846, 6.654, 23.707], [5.344, 1.402, 23.704], [3.52, 5.272, 21.191], [5.344, 6.651, 23.708], [6.651, 6.164, 19.364], [6.967, 5.174, 21.09], [6.95, 1.066, 19.465], [8.805, 2.137, 19.513], [1.72, 9.181, 20.868], [1.843, 10.533, 25.176], [7.436, 3.434, 20.305], [0.099, 5.245, 23.228], [7.715, 2.385, 12.137], [0.095, 9.241, 24.807], [1.844, 6.652, 23.712], [0.091, 10.494, 23.223], [2.066, 4.007, 20.91], [1.837, 6.448, 21.609], [3.593, 10.49, 23.22], [0.095, 3.988, 24.809], [7.096, 2.515, 23.417], [1.842, 2.839, 25.232], [5.335, 6.52, 21.589], [7.508, 6.762, 15.7], [3.569, 5.23, 16.453], [8.838, 5.982, 21.444], [8.846, 8.089, 25.234], [10.257, 3.602, 19.928], [5.344, 10.531, 25.177], [7.099, 10.213, 21.061], [0.096, 7.771, 23.417], [0.261, 6.19, 19.327], [7.879, 3.137, 14.661], [8.843, 10.531, 25.181], [5.511, 2.414, 19.98], [8.846, 1.403, 23.706], [3.595, 9.238, 24.805], [0.071, 10.17, 21.234], [1.844, 8.092, 25.235], [5.316, 3.474, 18.258], [5.329, 9.175, 21.38], [7.097, 10.488, 23.221], [3.594, 7.764, 23.419], [8.806, 1.167, 21.504], [8.892, 9.112, 20.923], [5.44, 1.17, 21.63], [5.061, 5.446, 17.802], [0.094, 2.522, 23.414], [10.334, 4.781, 17.83], [8.912, 3.416, 17.847], [7.096, 7.765, 23.418], [8.842, 5.28, 25.178], [3.544, 10.306, 21.048], [0.072, 0.896, 19.609], [3.801, 1.313, 19.661], [5.345, 2.839, 25.231], [3.591, 5.238, 23.225], [0.272, 5.184, 21.087], [5.102, 4.016, 21.107], [7.092, 5.239, 23.223], [3.594, 2.516, 23.417], [5.343, 5.28, 25.181], [3.593, 3.987, 24.808], [8.846, 2.839, 25.234], [1.842, 1.404, 23.703], [3.764, 6.201, 19.418], [5.345, 8.09, 25.232], [7.095, 3.986, 24.806], [1.844, 5.282, 25.188], [7.126, 3.01, 16.622], [0.379, 7.132, 15.193], [0.853, 4.956, 15.974], [9.071, 10.484, 14.519], [1.875, 7.492, 16.794], [3.779, 7.659, 15.576], [8.952, 0.796, 17.828], [8.912, 6.072, 14.513], [5.921, 7.481, 14.769], [6.386, 1.061, 16.037], [6.533, 5.217, 16.512], [6.054, 9.747, 17.158], [7.31, 1.019, 13.997], [1.808, 3.824, 17.894], [9.225, 6.255, 17.165], [6.173, 7.915, 12.51], [0.972, 9.397, 14.86], [2.226, 2.891, 13.115], [1.937, 7.816, 18.902], [4.22, 6.485, 12.22], [10.485, 9.089, 18.418], [2.435, 0.562, 15.51], [8.673, 7.75, 18.799], [3.772, 9.06, 19.394], [7.792, 8.39, 16.832], [1.832, 2.302, 19.538], [6.813, 8.967, 19.338], [5.098, 7.478, 17.58], [4.038, 9.72, 16.13], [8.453, 4.389, 13.013]]}, "run_times": ["melt and quench of 2 cells with the learned potential PET-MAD, 64 runs (174 atoms): 2,160 to 6,438 s each on 4 vCPUs (AMD EPYC, Intel Xeon).", "r²SCAN relaxation in VASP, 128 runs (174 atoms): 1,332 to 7,507 s each on 16 vCPUs (AMD EPYC, Intel Xeon).", "HSE06 single point in VASP, 4 runs (174 atoms): 1,498 to 1,744 s each on 16 vCPUs (AMD EPYC)."]}